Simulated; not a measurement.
{"formula": "SrMg11Zn", "space_group": "C2/m", "property": "optical response and colour of a metal", "method": {"name": "r²SCAN", "program": "dft", "known_error": "In our tests on 21 metals, its reflectance near 633 nm missed the measured one by 4 percentage points in the median, but by 19 to 28 in copper, TiN and AuAl₂, and in an earlier test by 38 in VN."}, "notes": ["The spectrum is that of independent particles, without local fields or spin–orbit coupling. The free electrons' damping isn't calculated, but taken as 0.1 eV. The transitions between bands are smeared by 0.1 eV, and their lifetimes, which would smooth peaks and dips, are left out.", "A reflectance is a flat surface's at normal incidence, and the colour is that of its mirror reflection in daylight. They and ε are means over polarisations. The film is free-standing and has that mean ε, and the sunlight is AM1.5G. The sphere is far smaller than the wavelength, and a value for a range is a mean over photon energy.", "The lowest plasmon is taken as the first energy at which ε₁ rises through zero with an ε₂ under 2, or under 5 if that zero is sharp. The strongest peak of energy loss can lie far higher. Over 8 eV ε₁ often grazes zero, so the plasmon can be many eV wide, and another zero could have counted. Its energy hasn't been tested against measurement."], "values": {"unscreened_plasma_energy_of_free_electrons_eV": 4.54, "least_unscreened_plasma_energy_over_polarisations_eV": 4.12, "polarisation_of_plasmon_and_onset": "in the direction in which the crystal conducts best", "lowest_plasmon_eV": 10.59, "interband_onset_eV": null, "reflectance_percent": {"450 nm": 83, "550 nm": 83, "633 nm": 83, "650 nm": 83}, "permittivity_at_633_nm": {"ε1": -26, "ε2": 16}, "interband_ε2": {"0.5 eV": 159, "0.75 eV": 77, "1 eV": 54, "1.25 eV": 43, "1.5 eV": 32, "2 eV": 14, "3 eV": 4.2, "5 eV": 0.99}, "plasmonic_quality_−ε1/ε2_at_633_nm": 1.6, "colour_CIELAB": {"L*": 93, "a*": 0, "b*": 0, "C*": 0}, "sunlight_absorbed_by_an_opaque_piece_percent": 17, "daylight_through_a_10_nm_film_percent": 23, "width_of_hyperbolic_range_eV": 0.0, "absorption_of_a_small_sphere_in_water_um2_per_um3": {"400 to 700 nm": 8.8, "700 to 1350 nm": 2.2}, "mean_interband_ε2_from_800_to_2500_nm": 64}, "structure": {"cell": {"a": 5.805, "b": 14.594, "c": 7.795, "beta": 110.38}, "sites": [["Sr", "2a", 0, 0, 0], ["Mg", "2c", 0, 0, 0.5], ["Mg", "4e", 0.25, 0.25, 0], ["Mg", "8j", 0.102, 0.3934, 0.2248], ["Mg", "8j", 0.1762, 0.175, 0.358], ["Zn", "2d", 0, 0.5, 0.5]], "relaxed_in": "r²SCAN", "starting_structure": "a calculated one from the Alexandria database"}, "ground_state": {"method": "r²SCAN", "program": "dft", "energy_above_hull_meV_per_atom": 12, "magnetic_order": "none"}, "notes_on_the_results": {"notes": ["The free electrons' plasma energy is 4.54 eV (5.2 at 6° from a, 4.2 along b and 4.1 nearly perpendicular to the ab plane). The plasmon is given for light polarised in the direction in which the crystal conducts best. With the transitions between bands, the lowest plasmon lies at 10.59 eV, where that polarisation's ε₁ rises through zero and ε₂, with the free electrons' part, is 0.12.", "For light polarised in the direction in which the crystal conducts best, the ε₂ of the transitions between bands is already over 1 at 0.3 eV, the lowest energy that is looked at, so no onset is given. A clear window, in which it stays under 1 just above the plasmon, is looked for only where the plasmon lies under 5 eV.", "At 633 nm, depending on the polarisation, the reflectance runs from 82 to 84%, a contrast of 2 points.", "The absorption of a small sphere of it in water has no strong, clear peak between 0.5 and 5 eV, but rises to 521 μm² per μm³ by 5 eV. The sphere's plasmon needs ε₁ near −3.5 and a small ε₂."]}, "run_times": {"this_property": ["r²SCAN single point with independent-particle optics (13 atoms, 240 k-points, 161 bands, k·p interpolation between the k-points): 74 s on 16 vCPUs (AMD EPYC)."]}}